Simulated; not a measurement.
{"formula": "Rb2PuO2Br4", "space_group": "C2/m", "property": "effective masses", "method": {"name": "r²SCAN+rVV10 without spin–orbit coupling or phonons, as the bare bands' conductivity masses, averaged over each edge's carriers at 300 K", "program": "The DFT code and BoltzTraP2 26.3.1", "known_error": "We have no test on magnets or on bands as narrow as its electrons', whose masses depend strongly on the functional, and whose real carriers often hop as small polarons."}, "notes": ["A carrier's mass is the harmonic mean over directions.", "The distance to the next band is the least at one k-point, among the states within 0.1 eV of the edge.", "A density-of-states mass is that of one band with both spins which would hold as many carriers.", "The moments are held in their order, which a real crystal may have lost at 300 K. Another order, even of nearly the same energy, can halve or double a heavy mass.", "Values are capped at 50 mₑ. A heavier mass is only rough, and the interpolation's noise can make it far too light.", "In reality an actinide's 5f bands are much changed by spin–orbit coupling and by correlation, which are left out, so the figures for any edge that is made of them are only a rough guide.", "Coordinates of k are in the reciprocal axes of the conventional cell.", "The remaining notes are on the crystal's structure and ground state.", "A partly filled 5f shell has several states in r²SCAN, and a calculation can end in one that is up to 0.1 eV per atom above the lowest, with another gap and another ranking of the magnetic orders.", "r²SCAN puts the filled 5f levels of plutonium too high and the empty ones too low, so the real gap may be much wider than r²SCAN's, as it was by 1.5 to 2 eV in our tests of three dioxides.", "r²SCAN+rVV10 can choose the wrong magnetic order, or give one to a crystal that really has none."], "caution": "Some of these results are doubtful; see the notes after them.", "values": {"electron_mass_mₑ": 14, "electron_masses_by_direction_mₑ": {"along b": 5.0, "along c": "over 50", "along a": "over 50"}, "electron_density_of_states_mass_mₑ": 11, "effective_density_of_conduction_states_at_300_K_per_cm3": 8.6e+20, "conduction_bottom_at": "zone-boundary point k = (0.5, 0.5, 0)", "distance_to_the_next_conduction_band_of_its_spin_eV": 0.1, "distance_to_the_conduction_bottom_of_the_other_spin_eV": 0.31, "hole_mass_mₑ": 1.9, "hole_masses_by_direction_mₑ": {"along b": 0.96, "at 20° from [10−1]": 2.6, "at 18° from [101]": 8.5}, "hole_density_of_states_mass_mₑ": 1.6, "effective_density_of_valence_states_at_300_K_per_cm3": 4.8e+19, "valence_top_at": "zone-boundary point k = (0, 0, 0.5)", "distance_to_the_next_valence_band_of_its_spin_eV": 0.24, "distance_to_the_valence_top_of_the_other_spin_eV": 0.33}, "structure": {"cell": {"a": 11.826, "b": 7.896, "c": 5.77, "beta": 89.28}, "sites": [["Rb", "4i", 0.3513, 0, 0.2605], ["Pu", "2a", 0, 0, 0], ["O", "4i", 0.1114, 0, 0.8016], ["Br", "8j", 0.1146, 0.258, 0.2423]], "relaxed_in": "r²SCAN+rVV10", "starting_structure": "a calculated one, made by putting other elements into a structure from the Materials Project or the Crystallography Open Database and relaxing it with the learned potential PET-OMat"}, "ground_state": {"method": "r²SCAN+rVV10", "program": "dft", "energy_above_hull_meV_per_atom": 77, "magnetic_order": "ferromagnetic", "kind_of_order_is_decided_in_this_method": false}, "notes_on_the_results": {"notes": ["Electrons, whose edge lies at the zone-boundary point k = (0.5, 0.5, 0): 4.96 mₑ along b, 59 along c and 1300 along a, with a harmonic mean of 13.7. Their density-of-states mass, that of one band with both spins which would hold as many carriers as all their valleys do, is 10.5 mₑ. At the edge's own wavevector, the next band of its spin lies 0.23 eV higher. Among the states within 0.1 eV of the edge, that vertical distance falls to about 0.10 eV. The other spin's edge lies about 0.31 eV higher.", "The gap of these bands, 1.08 eV, is well under HSE06's, 2.12, so their edges may be other states than the real ones, or have other shapes.", "The remaining notes are on the crystal's structure and ground state.", "The ground state's moments on plutonium are the spins alone, without the orbital moments that spin–orbit coupling brings. The real moments on plutonium, and their order, may be quite different, or they may vanish.", "The magnetic order is undecided, since the lowest states are too close to rank with confidence.", "The magnetic order is in doubt, since the runs that ranked the orders may have filled the orbitals differently."]}, "run_times": {"this_property": ["r²SCAN+rVV10 single point with band energies, 5 runs (9 atoms, 160 k-points, spin-polarised): from 57 s (bands at 60 k-points) to 75 s (bands at 296 k-points) on 16 vCPUs (Intel Xeon), summing to 5.5 min.", "BoltzTraP2, band interpolation and Boltzmann transport (9 atoms, 9 bands, 568 irreducible k-points): 7 s on 4 vCPUs (Intel Xeon).", "Together these used 89 vCPU-minutes."]}}